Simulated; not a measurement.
{"formula": "LiCaPuO5", "space_group": "C2/c", "property": "altermagnetism and spin splitting", "method": {"name": "r²SCAN+U (U = 1 eV on Pu)", "program": "dft", "known_error": "Its classing of a given order agreed with a second analysis for all 137 antiferromagnets in our tests, and r²SCAN overstated the largest splitting by 40% in the one metal that we set against photoemission (Yang et al., arXiv:2405.12575)."}, "notes": ["These values belong to the calculated collinear order, which may well not be the real one, and another order would have others.", "In the calculated order, spins are opposed in all of the Pu–Pu pairs at 3.97 Å and in none at 5.70 Å. The real crystal's pattern can be another.", "The remaining notes are on the crystal's structure and ground state.", "The moments on plutonium are the spins alone, without the orbital moment, which opposes the spin and is usually as large or larger. The real moments on plutonium, and their order, may be quite different, or they may vanish.", "With spin–orbit coupling a gap in r²SCAN+U is usually too narrow, so it needn't be nearer the real one than the gap without.", "r²SCAN+U can choose the wrong magnetic order, or give one to a crystal that really has none."], "caution": "Some of these results are doubtful; see the notes after them.", "values": {"is_altermagnet": true, "largest_spin_moment_within_a_sphere_μB": 1.11, "wave_type": "d", "mean_splitting_in_the_top_1_eV_of_filled_states_eV": 0.031, "mean_splitting_in_the_bottom_1_eV_of_empty_states_eV": 0.011, "largest_splitting_in_those_filled_states_eV": 0.167, "is_clearly_below_other_sorts_of_order": false, "best_other_order_less_best_altermagnet_meV_per_magnetic_atom": -0.2}, "structure": {"cell": {"a": 6.744, "b": 9.195, "c": 7.826, "beta": 114.41}, "sites": [["Li", "4e", 0, 0.0567, 0.25], ["Ca", "4e", 0, 0.4196, 0.25], ["Pu", "4c", 0.25, 0.25, 0], ["O", "4e", 0, 0.6668, 0.25], ["O", "8f", 0.0351, 0.2032, 0.0879], ["O", "8f", 0.2475, 0.4454, 0.0987]], "relaxed_in": "r²SCAN+U (U = 1 eV on Pu)", "starting_structure": "a calculated one from the Alexandria database"}, "ground_state": {"method": "r²SCAN+U", "program": "dft", "energy_above_hull_meV_per_atom": 52, "magnetic_order": "antiferromagnetic"}, "notes_on_the_results": {"notes": ["It is an altermagnet, of d-wave type. No translation or inversion takes one spin's atoms to the other's, but a twofold rotation does. So the two spins' bands are split, with a sign that changes across two surfaces through Γ. Of the orders that were searched, the best that isn't an altermagnet lies within 0.5 meV per Pu of it, which is too close to rank. That compares the best order of each sort on the structure and k-points of the search's rougher runs, and so leaves out what each gains by relaxing. An order that alternates from cell to cell is no altermagnet. For each of the 5 distinct ways to double the cell, the one that is most like this order was also run, with no atom moved from this order's own relaxed structure. The lowest of those, which alternates across the (010) planes, lies within 0.5 meV per Pu of it, which is too close to rank. The energy that is given for the best other order counts the lowest of the doubled cells too.", "The splittings leave out spin–orbit coupling, and are between each band and the same band of the other spin at its k-point. A mean splitting is over a mesh of 1,009 k-points that is skewed to keep off the planes where symmetry allows no splitting. The largest splitting found in the top 1 eV of the filled states is 0.17 eV, between −0.39 and −0.22 eV from the valence top, at the zone-boundary point k = (0.5, 0.5, 0). Bands are paired in order of energy, which understates a splitting where they cross. Here k is in the reciprocal axes of the conventional cell."]}, "run_times": {"this_property": ["r²SCAN+U single point with band energies (16 atoms, 180 k-points, bands at 504 k-points, spin-polarised): 2.7 min on 16 vCPUs (Intel Xeon).", "r²SCAN+U single point, 6 runs (spin-polarised): from 44 s (16 atoms, 96 k-points) to 3.5 min (32 atoms, 48 k-points) on 16 vCPUs (Intel Xeon), summing to 10 min.", "Together these used 3.4 vCPU-hours."]}}